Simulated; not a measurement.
{"property": "core-level binding energies and their shifts (XPS)", "surface": "bare cubic TaN(100), distorted", "species": "SiCl4 (silicon tetrachloride), adsorbed whole. 3 of its Cl are each bonded to 1 Ta of the surface; its Si is bonded to 1 Ta of the surface.", "series": ["Core levels after adsorption of the chlorosilanes on bare cubic TaN(100), distorted, changing the number of Cl", "Core levels after adsorption of the methylchlorosilanes on bare cubic TaN(100), distorted, changing the number of Cl", "Core levels after adsorption of the compounds SiX4 on bare cubic TaN(100), distorted, changing the ligands", "Core levels after adsorption of the compounds MCl4 on bare cubic TaN(100), distorted, changing the central atom M", "Core levels after adsorption of SiCl4 on the bare (100) faces of cubic nitrides and carbides, changing the compound"], "slab": "The slab was cut from the bulk crystal, with 3 atomic layers. The lowest is held at the bulk's places. The best arrangements from annealing with the learned potential PET-MAD-S were at most 0.01 eV lower in DFT. Here its cell has 48 Ta, 48 N, Si and 4 Cl in all, on 1.54 nm², which makes 0.65 of the added species per nm². Real cubic TaN has vacancies. This perfect, thin slab distorts, which lifts one top N in four and lowers the energy by about 0.17 eV for each top Ta. That pattern is this cell's, not a measured one, and an adsorbate can change it. The clean face is metastable, as a rearranged form of a slab of 64 atoms lies about 0.9 eV lower in r²SCAN+rVV10.", "definition": "A binding energy is the energy that takes one electron out of that atom's core shell, with the other electrons relaxed and the nuclei held, as in the main line of an X-ray photoelectron spectrum (XPS). It counts from the Fermi level. For a shift from a gas, the clean face's work function is added. A shift is this line less the other, so that a positive one is a higher binding energy. Its initial-state part is the change in the depth of the shell's Kohn–Sham level without a hole, and its final-state part is the rest, which is negative where the hole is better screened. Satellites, multiplets and vibrations are left out.", "method": "Plane-wave PAW DFT in VASP 6.6.1, in r²SCAN, RPBE and PBEsol, all on that one structure, with a cutoff of 450 eV, real-space projectors, Gaussian smearing of 0.15 eV, a Γ-centred 3×3 mesh, and the Coulomb kernel cut off across the vacuum. The PAW files are Ta_pv, N_GW, Si_GW and Cl_GW. Each energy is the difference of two self-consistent total energies, with and without the hole (ΔSCF). The hole is spherical and has no spin, and the rest of the core is frozen. The runs have no spin. The electron goes to the Fermi level. Our own classical correction, for a charge and its mirror image with the calculated dipole, takes out the repulsion of the hole's periodic images. Charges are Bader's, from critic2, and count the hole's own. They're only a rough guide to a shift, since a hole makes its atom's basin swell, and the border between two atoms of one element moves easily. So a species' gain of Bader electrons overstates what the hole draws from the slab, most of all where its atom is bonded to the surface. A bond here is a distance within about 0.4 Å of the sum of two covalent radii.", "scale": "The calculation gives only differences, so each functional is made to match one measured line of each element, which no shift depends on: Si 2p3/2 at 107.1 eV in SiH4 gas (our estimate from the 107.3 eV that Ozaki et al., 2016 give for Si 2p, which we take for the doublet's centre); Cl 2p3/2 at 207.39 eV in HCl gas (as given by Beach, 1985); Ta 4f7/2 at 21.6 eV from the Fermi level in tantalum (as given by the X-Ray Data Booklet); N 1s at 405.52 eV in NH3 gas (as given by Jana and Herbert, 2023).", "known_errors": "Our lab check was on faces of metals, clean and with atoms or small molecules. r²SCAN missed 19 measured shifts of the substrate's own top atoms by 0.07 eV on average, or 20% of their mean size (RPBE by 0.06 eV and PBEsol by 0.06 eV), and by 0.1 at most, and had the right sign in 15 of the 15 of 0.2 eV or more. It missed 34 binding energies by 0.20 eV on average, or 0.05% (RPBE by 0.26 eV and PBEsol by 0.27 eV), and by 0.7 at most. In a change of those from one species or surface to another it missed by 0.29 eV, or 23% of the changes' mean size. That met our own marks. It had no case like this one, with such a species on this sort of substrate, so these values' errors may be larger. The scale of Ta is set in a metallic crystal, and carries over to other materials less well. On such scales r²SCAN's binding energies of gases were off from measurements by -0.1 to +0.1 eV for Sn, -1.2 to -0.3 eV for Ti, -1.1 to -0.3 eV for Cr, +0.3 to +0.4 eV for Fe and +0.2 to +0.9 eV for Co (at most 0.3%), and no other element was tested. A distance between such a line and another element's has that error too, and shifts between like compounds should be surer. On the molecules by which we chose the PAW files, r²SCAN's shifts differed on average from those of all-electron PySCF, whose whole core relaxes, by 0.18 eV for Si (7%; 6 molecules; 0.11 eV in the final-state part alone), 0.09 eV for Cl (3%; 7 molecules; 0.03 eV in the final-state part alone), 0.19 eV for Ta (6%; 3 molecules; 0.07 eV in the final-state part alone) and 0.04 eV for N (1%; 8 molecules; 0.02 eV in the final-state part alone). In tests on Al, Cu or Ru, a line moved by 0.02 eV on average and 0.07 at most with the holes twice as far apart, at the same coverage (6 holes, in PBEsol); by 0.01 eV on average and 0.02 at most with a finer k-mesh (6 holes, in PBEsol); by 0.04 eV on average and 0.14 at most with a cutoff of 600 eV and exact projectors (6 holes, in r²SCAN). At the top of a tall species the holes' distance moved one by 0.11 eV. No thicker slab of a metal was tested. No shift of a surface species from a free molecule was checked against measurements, and such a one also has the error of the face's vacuum level. The lines are for this coverage, and include the field of the species in the other cells. In three PBEsol tests outside metals, a quarter of the coverage moved a line by 0.14 to 0.37 eV, or 14 to 27% of the species' change to the vacuum level. A line also depends on its structure: bonds 0.02 Å shorter moved one molecule's Hf 4f by 0.22 eV.", "doubts_on_the_structure": ["It counts as whole, but has 2 Si–Cl bonds stretched by over 18%, and so has gone part of the way to a reaction."], "substrate": {"about": "Its own lines are of a hole in a supercell of 128 atoms of the bulk crystal, at the slab's calculated lattice. The scales' crystals have lattices of their own, so even a pure metal's line can differ a little from the one that sets its scale.", "doubt": "Ta's levels in the clean slab's middle lie 0.8 eV higher than the bulk's, from the Fermi level in r²SCAN. So the slab is probably too thin, or too distorted, and its lines and shifts may be off by as much.", "binding_energy_eV": {"Ta 4f7/2": {"r²SCAN": 24.02, "RPBE": 23.92, "PBEsol": 23.89}, "N 1s": {"r²SCAN": 398.42, "RPBE": 398.45, "PBEsol": 398.64}}, "clean_face's_work_function_eV": {"r²SCAN": 3.28, "RPBE": 3.18, "PBEsol": 3.49}, "work_function_with_the_species_in_r²SCAN_eV": 4.03}, "lines": [{"line": "Si 2p3/2", "atom": "Si1", "which_is": "Si in SiCl4, bonded to 4 Cl, and to Ta of the surface", "atoms_like_it_with_itself": 1, "bond_lengths_ang": {"Cl": [2.07, 2.37, 2.4, 2.5], "surface Ta": [2.8]}, "height_over_the_clean_face's_outermost_heavy_atom_ang": 1.9, "binding_energy_eV": {"r²SCAN": 101.85, "RPBE": 101.76, "PBEsol": 101.8}, "shifts": [{"from": "free SiCl4's Si bonded to 4 Cl", "eV": {"r²SCAN": -5.07, "RPBE": -4.97, "PBEsol": -4.69}, "initial-state_part_in_r²SCAN_eV": -1.89, "final-state_part_in_r²SCAN_eV": -3.18}], "in_r²SCAN": {"bader_charge_without_and_with_the_hole_e": [1.51, 0.88], "species'_gain_of_bader_electrons_with_the_hole": 1.01, "correction_for_the_hole's_images_already_included_eV": 0.0}}, {"line": "Cl 2p3/2", "atom": "Cl2", "which_is": "Cl in SiCl4, bonded to Si, and to Ta of the surface", "atoms_like_it_with_itself": 3, "bond_lengths_ang": {"Si": [2.4], "surface Ta": [2.53]}, "height_over_the_clean_face's_outermost_heavy_atom_ang": 1.9, "binding_energy_eV": {"r²SCAN": 199.32, "RPBE": 199.29, "PBEsol": 199.27}, "shifts": [{"from": "free SiCl4's Cl bonded to Si", "eV": {"r²SCAN": -4.11, "RPBE": -4.13, "PBEsol": -3.94}, "initial-state_part_in_r²SCAN_eV": -1.4, "final-state_part_in_r²SCAN_eV": -2.71}], "in_r²SCAN": {"bader_charge_without_and_with_the_hole_e": [-0.68, -0.05], "species'_gain_of_bader_electrons_with_the_hole": 0.49, "range_of_the_like_atoms'_initial-state_shifts_from_this_one_eV": [-0.15, 0.27], "correction_for_the_hole's_images_already_included_eV": -0.02}}, {"line": "Cl 2p3/2", "atom": "Cl3", "which_is": "Cl in SiCl4, bonded to Si", "atoms_like_it_with_itself": 1, "bond_lengths_ang": {"Si": [2.07]}, "height_over_the_clean_face's_outermost_heavy_atom_ang": 3.9, "binding_energy_eV": {"r²SCAN": 199.8, "RPBE": 199.72, "PBEsol": 199.66}, "shifts": [{"from": "free SiCl4's Cl bonded to Si", "eV": {"r²SCAN": -3.64, "RPBE": -3.7, "PBEsol": -3.54}, "initial-state_part_in_r²SCAN_eV": -1.47, "final-state_part_in_r²SCAN_eV": -2.17}], "in_r²SCAN": {"bader_charge_without_and_with_the_hole_e": [-0.74, -0.07], "species'_gain_of_bader_electrons_with_the_hole": 0.61, "correction_for_the_hole's_images_already_included_eV": -0.09}}, {"line": "Ta 4f7/2", "atom": "Ta4", "which_is": "surface Ta bonded to 5 N, and to Cl of the species", "atoms_like_it_with_itself": 3, "bond_lengths_ang": {"N": [2.17, 2.2, 2.21, 2.23, 2.37], "species Cl": [2.5]}, "height_over_the_clean_face's_outermost_heavy_atom_ang": -0.6, "binding_energy_eV": {"r²SCAN": 23.9, "RPBE": 23.76, "PBEsol": 23.73}, "shifts": [{"from": "the substrate's own line", "eV": {"r²SCAN": -0.12, "RPBE": -0.15, "PBEsol": -0.16}, "initial-state_part_in_r²SCAN_eV": -0.23, "final-state_part_in_r²SCAN_eV": 0.11}], "in_r²SCAN": {"bader_charge_without_and_with_the_hole_e": [1.88, 1.39], "range_of_the_like_atoms'_initial-state_shifts_from_this_one_eV": [-0.04, 0.19], "correction_for_the_hole's_images_already_included_eV": 0.0}}, {"line": "Ta 4f7/2", "atom": "Ta5", "which_is": "surface Ta bonded to 5 N, and to Si of the species", "atoms_like_it_with_itself": 1, "bond_lengths_ang": {"N": [2.16, 2.17, 2.27, 2.29, 2.34], "species Si": [2.8]}, "height_over_the_clean_face's_outermost_heavy_atom_ang": -0.6, "binding_energy_eV": {"r²SCAN": 23.87, "RPBE": 23.73, "PBEsol": 23.69}, "shifts": [{"from": "the substrate's own line", "eV": {"r²SCAN": -0.15, "RPBE": -0.19, "PBEsol": -0.2}, "initial-state_part_in_r²SCAN_eV": -0.21, "final-state_part_in_r²SCAN_eV": 0.06}], "in_r²SCAN": {"bader_charge_without_and_with_the_hole_e": [1.8, 1.28], "correction_for_the_hole's_images_already_included_eV": 0.0}}], "agreement_of_the_functionals": {"shifts_whose_sign_they_agree_on": 5, "shifts_whose_sign_they_disagree_on": 0, "their_mean_span": "0.16 eV, or 6% of the shifts' mean size"}, "clean_face's_top_atoms'_binding_energies_in_r²SCAN_eV": ["Ta bonded to 5 N, 0.7 Å deep: 23.85"], "structure": {"about": "In Å, with z along the outward normal. The atoms with lines are numbered, and the rest of the species and the slab's nearest atoms follow.", "cell_ang": [[12.409, 0.0, 0.0], [0.0, 12.409, 0.0], [0.0, 0.0, 19.0]], "atoms": ["Si1 0.00 0.00 0.00", "Cl2 -1.33 -2.00 0.02", "Cl3 -0.22 0.29 2.04", "Ta4 2.22 1.28 -2.50", "Ta5 -1.02 0.96 -2.43", "Cl 1.99 1.51 -0.02", "Cl 1.73 -1.62 0.01", "N 0.61 -0.46 -2.54", "N -2.70 -0.41 -2.20", "N 3.79 2.74 -2.19", "N 3.63 -0.39 -2.29", "N 0.53 2.71 -2.49", "N 2.11 0.96 -4.70", "N -2.50 2.67 -2.23", "N -1.02 1.31 -4.69", "Ta -1.16 -1.96 -2.50", "Ta 2.14 -2.03 -2.50", "Ta 3.51 2.68 -4.53", "Ta -2.39 -0.41 -4.49", "Ta 2.19 4.19 -2.58", "Ta 5.16 1.11 -2.60", "Ta 0.38 -0.40 -4.68", "Ta 0.69 2.66 -4.67", "Ta -4.03 1.20 -2.59", "N -2.59 -3.59 -2.29", "Ta 3.79 -0.42 -4.57", "Ta -2.69 2.67 -4.56", "Ta -1.13 4.32 -2.56", "N 0.51 -3.56 -2.47", "N 3.71 -3.53 -2.09"]}, "run_times": ["the ground state of a slab in VASP, in PBEsol and then RPBE and then r²SCAN (101 atoms): 1,879 s on 16 vCPUs (Intel Xeon).", "a core hole of a slab in VASP, in PBEsol and then RPBE and then r²SCAN, 5 runs (101 atoms): 1,551 to 2,714 s each on 16 vCPUs (AMD EPYC)."]}